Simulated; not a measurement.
{"film": "organosilicate glass (SiCOH) with two methyl groups to three Si", "gas": "HCl", "bond": "Si–CH₃", "reaction": "Si–CH₃ + HCl → Si–Cl + CH₄", "method": "Plane-wave PAW DFT in VASP 6.6.1, at Γ, in fixed periodic cells with one molecule and no spin. The learned potential PET-MAD, with D3(BJ), proposed paths from each bond's roomiest sides, chose the bonds that DFT repeats, and chose the optimiser's steps. r²SCAN+rVV10 converged every minimum and saddle on its own forces at 400 eV, and relaxed down both sides of each saddle. Vibrations, and the energies that an outcome or a doubt quotes, are also at those settings. The other energies are single points at those structures, at 600 eV and with harder PAW datasets for most non-metals, in r²SCAN+rVV10, r²SCAN, rev-vdW-DF2 and PBE0-D3(BJ), of which the last three may prefer other structures. The top and the products were also tried as a triplet and with opposed spins, in r²SCAN+rVV10.", "cells": "The film is modelled by 5 periodic cells, with no surface, which were chosen from 12 for a low energy and a wide gap. Each was built from chosen groups, with no dangling bond, by Wooten, Winer and Weaire's bond switching on our own rough springs, at a chosen 1.45 g/cm³, so its chemistry is assumed, and a deposited film has more defects. The learned potential PET-MAD-S 1.6 then relaxed each, with or without a brief anneal, and kept whichever of 50 or more local disturbances lowered it, and r²SCAN+rVV10 relaxed it to zero stress. This record uses 3 of them, with their atoms relaxed again in VASP.", "atoms_in_a_cell": {"Si": 27, "C": 18, "O": 45, "H": 54}, "check_against_measurements": "These reactions missed our check against the literature, which is thin, and covers only H₂O and H₂ at Si–O, Ge–O, Si–Si and Si–N. With zero-point energies, r²SCAN+rVV10's lowest energies of reaction were 0.5 to 1.6 eV under four measured enthalpies, in silica, a sodium silicate and amorphous silicon, with one sign right. That mean error of 1.1 eV, or 530% of their size, misses both our first mark of 35% and the looser 0.3 eV that replaced it. Looking afterwards, we found each measured value between our lowest and typical ones, so these quickly made cells' most strained bonds are probably weaker than those that such measurements see. Only two of three measured orders were right, as H₂ came out harder to free from silicon than from its nitride. Two barriers met their mark of 25% on average, which says little: H₂'s release from silicon was 36% too high, and SiO₂'s typical barrier for H₂O matched a value that a model only extrapolates from the growth of cracks.", "known_errors": "In 14 such reactions of small molecules, all four functionals put the top too low against CCSD(T), by 0.16 to 0.23 eV on average (12 to 18%). So their agreement doesn't bound the error, and a rate may be 10³ to 10⁴ times too high at 25 °C, though tunnelling would raise the true one. Their energies of reaction were 0.03 to 0.05 eV off (4 to 8%). At 26 bonds in films, none of them a sulphide or selenide, our second DFT code agreed in r²SCAN+rVV10 to about 0.01 eV (1 to 2%). So did a 2×2×2 mesh, but for In₂O₃ and silicon's Si–Si, where it was 0.05 to 0.08 eV higher (3 to 13%). The search can miss the molecule's lowest pose near a bond, which leaves a barrier too low. The rest is by the learned potential. In a cell twice as wide, tops moved by 0.05 eV on average (3%) and products by 0.08 eV (13%), mostly down. The choice of random bonds leaves a typical value unsure by about 0.2 eV (11% of a top, and 27% of an energy of reaction), and a lowest value depends on these cells' few most strained bonds. In eight cases of silicon's compounds with no metal, a search with twice the effort moved no lowest or median top or energy of reaction by over 0.07 eV (7% of their mean size).", "definitions": "The molecule H–Y splits across one of the film's bonds M–X, to give M–Y and X–H. Here M is Si, X is C, and Y is the molecule's Cl. Energies over the free gas include the strain of making room in a cell of fixed volume, which a surface would spare, and which can outweigh the bonds' own energies in a dense film or for a large molecule. The molecule reacts alone, inside the film. A second molecule, a surface, a charge or a radical can lower the barrier greatly. Other reactions, as where H goes to an atom that isn't bonded to M, weren't searched, and may be easier or end lower. These products too may lie lower once they have moved further apart. The top is the path's highest saddle, and the barrier counts from the lowest minimum found before it, which is usually the intact molecule near the bond or bound to M. Its way through the film to that minimum isn't included, and may be the slower step. The potential also proposed other forms of the molecule and of the products near the path's two ends, and the ways between those and the path weren't followed. The energy of reaction is that of the products' lowest form found, with the molecule that leaves taken to the gas. Where the film relaxed lower once the gas was taken away, energies count from that. Rates are for one bond, by harmonic transition-state theory, with no tunnelling or back reaction. Only the molecule, M, X and X's own H vibrate, none more softly than 60 cm⁻¹. A prefactor goes with the barrier as given, and so holds the zero-point term. The rate at 1 bar is the rate once there times the chance that a molecule is there, in equilibrium with an ideal gas, and free energies have each gas at 1 bar. The film needn't last at these temperatures.", "search": "The cells have 54 such bonds. The potential searched 24 at random, and 24 more whose tops or products were their cell's lowest in a quicker look at the rest. At the random ones it found a saddle at 24. Those counts aren't DFT's.", "summary_eV": {"the lowest top over the free gas": {"r²SCAN+rVV10": 1.27, "r²SCAN": 1.49, "rev-vdW-DF2": 1.28, "PBE0-D3(BJ)": 1.35}, "the barrier at the bond with the lowest top": {"r²SCAN+rVV10": 1.64, "r²SCAN": 1.65, "rev-vdW-DF2": 1.64, "PBE0-D3(BJ)": 1.7}, "the lowest energy of reaction": {"r²SCAN+rVV10": -1.14, "r²SCAN": -1.15, "rev-vdW-DF2": -1.06, "PBE0-D3(BJ)": -1.09}, "a typical top over the free gas": {"r²SCAN+rVV10": 1.62, "r²SCAN": 1.88, "rev-vdW-DF2": 1.68, "PBE0-D3(BJ)": 1.73, "note": "It's over 3 bonds."}, "a typical barrier": {"r²SCAN+rVV10": 1.84, "r²SCAN": 1.87, "rev-vdW-DF2": 1.84, "PBE0-D3(BJ)": 1.91, "note": "It's over 3 bonds."}, "a typical energy of reaction": {"r²SCAN+rVV10": -1.07, "r²SCAN": -1.08, "rev-vdW-DF2": -1.0, "PBE0-D3(BJ)": -1.02, "note": "It's over 3 bonds."}}, "methods_agree_on": {"the sign of the lowest energy of reaction": true, "the sign of a typical energy of reaction": true, "the order of the bonds' tops": false, "the order of their energies of reaction": true}, "bonds": [{"cell": 1, "atoms_M_and_X": [13, 28], "chosen_for": "being typical", "outcome": "The path has one saddle.", "over_the_free_gas_and_the_bare_film_eV": {"before the top": {"r²SCAN+rVV10": -0.01, "r²SCAN": 0.23, "rev-vdW-DF2": 0.06, "PBE0-D3(BJ)": 0.02}, "top": {"r²SCAN+rVV10": 1.6, "r²SCAN": 1.87, "rev-vdW-DF2": 1.63, "PBE0-D3(BJ)": 1.69}, "products": {"r²SCAN+rVV10": -1.05, "r²SCAN": -1.06, "rev-vdW-DF2": -0.99, "PBE0-D3(BJ)": -1.0}}, "barrier_eV": {"r²SCAN+rVV10": 1.61, "r²SCAN": 1.64, "rev-vdW-DF2": 1.57, "PBE0-D3(BJ)": 1.67}, "r²SCAN+rVV10": {"zero-point_energies_to_add_eV": {"before the top": 0.06, "top": 0.07, "products": 0.05}, "top's_imaginary_wavenumber_with_the_rest_of_the_film_held_per_cm": 207, "bare_film": {"M's_neighbours_Å": "O 1.62, O 1.63, O 1.63, C 1.84", "X's_neighbours_Å": "H 1.09, H 1.09, H 1.10, Si 1.84", "angles_at_X_from_M_degrees": [107, 112, 113], "distances_Å": {"M–X": 1.84}, "Bader_charges": {"M": 3.15, "X": -0.76}, "gap_at_Γ_eV": {"r²SCAN+rVV10": 6.13, "PBE0-D3(BJ)": 7.91}}, "before the top": {"distances_Å": {"M–X": 1.83, "M–Y": 3.9, "Y–H": 1.3, "X–H": 3.37}, "Bader_charges": {"M": 3.16, "X": -0.78, "Y": -0.36, "H": 0.34}, "Y's_neighbours_Å": "H 1.30", "gap_at_Γ_eV": {"r²SCAN+rVV10": 6.12, "PBE0-D3(BJ)": 7.92}}, "top": {"distances_Å": {"M–X": 2.25, "M–Y": 2.71, "Y–H": 2.0, "X–H": 1.16}, "Bader_charges": {"M": 3.16, "X": -0.39, "Y": -0.72, "H": 0.04}, "gap_at_Γ_eV": {"r²SCAN+rVV10": 4.71, "PBE0-D3(BJ)": 6.38}}, "products": {"distances_Å": {"M–Y": 2.04}, "Bader_charges": {"M": 3.2, "Y": -0.77}, "Y's_neighbours_Å": "Si 2.04", "gap_at_Γ_eV": {"r²SCAN+rVV10": 6.17, "PBE0-D3(BJ)": 7.95}}, "atoms_about_M_at_the_top_Å": "Si(M) 0.00 0.00 0.00; O 0.42 1.51 0.34; O 0.29 -1.26 0.94; O -1.60 0.04 -0.20; H(H) 0.92 -0.61 -1.44; C(X) 0.05 -0.46 -2.20; H -0.32 0.56 -2.32; H -0.72 -1.22 -2.20; Cl(Y) 2.65 -0.25 -0.52; H 0.78 -0.62 -3.01; O 1.17 -3.10 -0.72; H 2.48 1.45 -2.30; H 2.93 2.37 0.44; H -2.54 0.18 -3.16; H 3.43 -2.26 1.03; H 0.62 -2.81 -3.85; H 4.52 1.66 0.34; H 4.23 -2.47 -1.73", "rates": {"25 °C": {"log10_prefactor_per_s": 12.3, "log10_rate_once_there_per_s": -14.9, "log10_rate_at_1_bar_per_s": -22.7, "its_range_over_the_methods": [-27.2, -22.7], "free_energy_of_reaction_eV": -0.99}, "400 °C": {"log10_prefactor_per_s": 12.4, "log10_rate_once_there_per_s": 0.4, "log10_rate_at_1_bar_per_s": -6.9, "its_range_over_the_methods": [-8.9, -6.9], "free_energy_of_reaction_eV": -0.98}, "900 °C": {"log10_prefactor_per_s": 12.4, "log10_rate_once_there_per_s": 5.5, "log10_rate_at_1_bar_per_s": -1.4, "its_range_over_the_methods": [-2.6, -1.4], "free_energy_of_reaction_eV": -0.94}}}}, {"cell": 1, "atoms_M_and_X": [18, 34], "chosen_for": "being typical", "outcome": "The path has one saddle.", "over_the_free_gas_and_the_bare_film_eV": {"before the top": {"r²SCAN+rVV10": -0.4, "r²SCAN": -0.17, "rev-vdW-DF2": -0.36, "PBE0-D3(BJ)": -0.38}, "top": {"r²SCAN+rVV10": 1.6, "r²SCAN": 1.86, "rev-vdW-DF2": 1.67, "PBE0-D3(BJ)": 1.7}, "products": {"r²SCAN+rVV10": -1.08, "r²SCAN": -1.09, "rev-vdW-DF2": -1.0, "PBE0-D3(BJ)": -1.03}}, "barrier_eV": {"r²SCAN+rVV10": 2.0, "r²SCAN": 2.03, "rev-vdW-DF2": 2.03, "PBE0-D3(BJ)": 2.08}, "r²SCAN+rVV10": {"zero-point_energies_to_add_eV": {"before the top": 0.06, "top": 0.09, "products": 0.08}, "top's_imaginary_wavenumber_with_the_rest_of_the_film_held_per_cm": 264, "bare_film": {"M's_neighbours_Å": "O 1.62, O 1.63, O 1.63, C 1.85", "X's_neighbours_Å": "H 1.09, H 1.09, H 1.10, Si 1.85", "angles_at_X_from_M_degrees": [108, 112, 113], "distances_Å": {"M–X": 1.85}, "Bader_charges": {"M": 3.15, "X": -0.79}, "gap_at_Γ_eV": {"r²SCAN+rVV10": 6.13, "PBE0-D3(BJ)": 7.91}}, "before the top": {"distances_Å": {"M–X": 1.85, "M–Y": 3.73, "Y–H": 1.31, "X–H": 2.99}, "Bader_charges": {"M": 3.15, "X": -0.82, "Y": -0.41, "H": 0.38}, "Y's_neighbours_Å": "H 1.31", "gap_at_Γ_eV": {"r²SCAN+rVV10": 6.13, "PBE0-D3(BJ)": 7.94}}, "top": {"distances_Å": {"M–X": 2.13, "M–Y": 3.25, "Y–H": 2.47, "X–H": 1.13}, "Bader_charges": {"M": 3.19, "X": -0.55, "Y": -0.81, "H": 0.12}, "gap_at_Γ_eV": {"r²SCAN+rVV10": 4.05, "PBE0-D3(BJ)": 5.68}}, "products": {"distances_Å": {"M–Y": 2.04}, "Bader_charges": {"M": 3.2, "Y": -0.77}, "Y's_neighbours_Å": "Si 2.04", "gap_at_Γ_eV": {"r²SCAN+rVV10": 6.12, "PBE0-D3(BJ)": 7.91}}, "atoms_about_M_at_the_top_Å": "Si(M) 0.00 0.00 0.00; O 1.55 -0.33 0.09; O -0.91 -0.69 1.10; O -0.35 1.55 -0.10; H(H) -1.04 -1.05 -1.22; H 0.54 -0.22 -1.97; C(X) -0.55 -0.42 -2.02; H -1.13 0.43 -2.37; Si 2.46 -0.76 1.39; H -0.53 -1.27 -2.70; Si -2.38 -1.35 1.42; Cl(Y) 0.27 -3.11 -0.88; O -3.21 -1.18 0.04; H -2.91 1.32 -1.77; H 1.53 -3.00 1.68; H -1.49 -3.57 1.24; H -1.24 -5.15 -1.26; H 2.04 -4.95 -1.76", "rates": {"25 °C": {"log10_prefactor_per_s": 11.8, "log10_rate_once_there_per_s": -21.9, "log10_rate_at_1_bar_per_s": -23.1, "its_range_over_the_methods": [-27.5, -23.1], "free_energy_of_reaction_eV": -0.97}, "400 °C": {"log10_prefactor_per_s": 12.2, "log10_rate_once_there_per_s": -2.7, "log10_rate_at_1_bar_per_s": -7.1, "its_range_over_the_methods": [-9.1, -7.1], "free_energy_of_reaction_eV": -0.91}, "900 °C": {"log10_prefactor_per_s": 12.3, "log10_rate_once_there_per_s": 3.7, "log10_rate_at_1_bar_per_s": -1.6, "its_range_over_the_methods": [-2.7, -1.6], "free_energy_of_reaction_eV": -0.79}}}}, {"cell": 2, "atoms_M_and_X": [8, 30], "chosen_for": "low products", "outcome": "The path has one saddle. The barrier counts from another minimum of the molecule's, which lies 0.07 eV under the path's start.", "over_the_free_gas_and_the_bare_film_eV": {"before the top": {"r²SCAN+rVV10": -0.28, "r²SCAN": -0.06, "rev-vdW-DF2": -0.22, "PBE0-D3(BJ)": -0.28}, "top": {"r²SCAN+rVV10": 1.7, "r²SCAN": 1.95, "rev-vdW-DF2": 1.67, "PBE0-D3(BJ)": 1.84}, "products": {"r²SCAN+rVV10": -1.14, "r²SCAN": -1.15, "rev-vdW-DF2": -1.06, "PBE0-D3(BJ)": -1.09}}, "barrier_eV": {"r²SCAN+rVV10": 1.99, "r²SCAN": 2.01, "rev-vdW-DF2": 1.89, "PBE0-D3(BJ)": 2.13}, "r²SCAN+rVV10": {"zero-point_energies_to_add_eV": {"before the top": 0.06, "top": 0.06, "products": 0.08}, "top's_imaginary_wavenumber_with_the_rest_of_the_film_held_per_cm": 282, "bare_film": {"M's_neighbours_Å": "O 1.62, O 1.62, O 1.63, C 1.85", "X's_neighbours_Å": "H 1.09, H 1.09, H 1.10, Si 1.85", "angles_at_X_from_M_degrees": [111, 111, 111], "distances_Å": {"M–X": 1.85}, "Bader_charges": {"M": 3.16, "X": -0.72}, "gap_at_Γ_eV": {"r²SCAN+rVV10": 6.23, "PBE0-D3(BJ)": 7.97}}, "before the top": {"distances_Å": {"M–X": 1.84, "M–Y": 4.21, "Y–H": 1.31, "X–H": 3.57}, "Bader_charges": {"M": 3.16, "X": -0.79, "Y": -0.41, "H": 0.39}, "Y's_neighbours_Å": "H 1.31", "gap_at_Γ_eV": {"r²SCAN+rVV10": 6.26, "PBE0-D3(BJ)": 8.02}}, "top": {"distances_Å": {"M–X": 2.32, "M–Y": 3.05, "Y–H": 1.9, "X–H": 1.2}, "Bader_charges": {"M": 3.16, "X": -0.29, "Y": -0.72, "H": 0.02}, "gap_at_Γ_eV": {"r²SCAN+rVV10": 3.99, "PBE0-D3(BJ)": 5.65}}, "products": {"distances_Å": {"M–Y": 2.05}, "Bader_charges": {"M": 3.2, "Y": -0.78}, "Y's_neighbours_Å": "Si 2.05", "gap_at_Γ_eV": {"r²SCAN+rVV10": 6.29, "PBE0-D3(BJ)": 8.02}}, "atoms_about_M_at_the_top_Å": "Si(M) 0.00 0.00 0.00; O -0.31 -0.51 1.47; O 1.57 0.06 -0.23; O -0.80 -0.90 -1.05; H(H) -0.53 1.75 -0.16; C(X) -0.20 1.90 -1.31; H 0.12 1.17 -2.05; H 0.60 2.63 -1.15; Cl(Y) -0.94 2.45 1.55; H -1.13 2.37 -1.64; H 2.01 2.54 1.41; H 0.58 1.91 3.83; H -2.70 4.46 2.62", "rates": {"25 °C": {"log10_prefactor_per_s": 12.2, "log10_rate_once_there_per_s": -21.3, "log10_rate_at_1_bar_per_s": -24.3, "its_range_over_the_methods": [-28.4, -23.6], "free_energy_of_reaction_eV": -1.04}, "400 °C": {"log10_prefactor_per_s": 12.3, "log10_rate_once_there_per_s": -2.6, "log10_rate_at_1_bar_per_s": -7.7, "its_range_over_the_methods": [-9.5, -7.4], "free_energy_of_reaction_eV": -1.0}, "900 °C": {"log10_prefactor_per_s": 12.3, "log10_rate_once_there_per_s": 3.7, "log10_rate_at_1_bar_per_s": -1.9, "its_range_over_the_methods": [-3.0, -1.8], "free_energy_of_reaction_eV": -0.92}}}}, {"cell": 2, "atoms_M_and_X": [23, 31], "chosen_for": "a low top", "outcome": "The path has one saddle.", "over_the_free_gas_and_the_bare_film_eV": {"before the top": {"r²SCAN+rVV10": -0.37, "r²SCAN": -0.15, "rev-vdW-DF2": -0.36, "PBE0-D3(BJ)": -0.35}, "top": {"r²SCAN+rVV10": 1.27, "r²SCAN": 1.49, "rev-vdW-DF2": 1.28, "PBE0-D3(BJ)": 1.35}, "products": {"r²SCAN+rVV10": -1.11, "r²SCAN": -1.12, "rev-vdW-DF2": -1.02, "PBE0-D3(BJ)": -1.07}}, "barrier_eV": {"r²SCAN+rVV10": 1.64, "r²SCAN": 1.65, "rev-vdW-DF2": 1.64, "PBE0-D3(BJ)": 1.7}, "r²SCAN+rVV10": {"zero-point_energies_to_add_eV": {"before the top": 0.06, "top": 0.07, "products": 0.08}, "top's_imaginary_wavenumber_with_the_rest_of_the_film_held_per_cm": 195, "bare_film": {"M's_neighbours_Å": "O 1.62, O 1.62, O 1.63, C 1.84", "X's_neighbours_Å": "H 1.09, H 1.10, H 1.10, Si 1.84", "angles_at_X_from_M_degrees": [109, 112, 112], "distances_Å": {"M–X": 1.84}, "Bader_charges": {"M": 3.16, "X": -0.72}, "gap_at_Γ_eV": {"r²SCAN+rVV10": 6.23, "PBE0-D3(BJ)": 7.97}}, "before the top": {"distances_Å": {"M–X": 1.84, "M–Y": 3.73, "Y–H": 1.32, "X–H": 3.29}, "Bader_charges": {"M": 3.15, "X": -0.79, "Y": -0.44, "H": 0.41}, "Y's_neighbours_Å": "H 1.32", "gap_at_Γ_eV": {"r²SCAN+rVV10": 6.3, "PBE0-D3(BJ)": 8.08}}, "top": {"distances_Å": {"M–X": 2.3, "M–Y": 2.84, "Y–H": 2.0, "X–H": 1.18}, "Bader_charges": {"M": 3.17, "X": -0.36, "Y": -0.74, "H": 0.0}, "gap_at_Γ_eV": {"r²SCAN+rVV10": 4.72, "PBE0-D3(BJ)": 6.38}}, "products": {"distances_Å": {"M–Y": 2.04}, "Bader_charges": {"M": 3.2, "Y": -0.77}, "Y's_neighbours_Å": "Si 2.04", "gap_at_Γ_eV": {"r²SCAN+rVV10": 6.26, "PBE0-D3(BJ)": 8.0}}, "atoms_about_M_at_the_top_Å": "Si(M) 0.00 0.00 0.00; O -1.38 0.77 -0.09; O 0.57 -0.80 -1.25; O 1.15 1.03 0.44; H(H) -0.25 -1.32 1.21; C(X) 0.32 -0.82 2.12; H -0.09 0.12 2.49; H 1.40 -0.84 2.09; Cl(Y) -1.68 -2.28 0.20; H -0.06 -1.63 2.75; H 1.96 -3.31 1.51; H -3.88 -0.67 1.27; H -0.57 -3.68 -1.84; H -0.62 -4.84 1.02; H -4.32 -3.05 0.91", "rates": {"25 °C": {"log10_prefactor_per_s": 12.3, "log10_rate_once_there_per_s": -15.4, "log10_rate_at_1_bar_per_s": -17.0, "its_range_over_the_methods": [-20.8, -17.0], "free_energy_of_reaction_eV": -1.02}, "400 °C": {"log10_prefactor_per_s": 12.5, "log10_rate_once_there_per_s": 0.3, "log10_rate_at_1_bar_per_s": -4.4, "its_range_over_the_methods": [-6.1, -4.4], "free_energy_of_reaction_eV": -0.97}, "900 °C": {"log10_prefactor_per_s": 12.6, "log10_rate_once_there_per_s": 5.5, "log10_rate_at_1_bar_per_s": 0.0, "its_range_over_the_methods": [-1.0, 0.0], "free_energy_of_reaction_eV": -0.89}}}}, {"cell": 3, "atoms_M_and_X": [10, 44], "chosen_for": "being typical", "outcome": "The path has one saddle. The barrier counts from another minimum of the molecule's, which lies 0.15 eV under the path's start.", "over_the_free_gas_and_the_bare_film_eV": {"before the top": {"r²SCAN+rVV10": -0.26, "r²SCAN": -0.02, "rev-vdW-DF2": -0.17, "PBE0-D3(BJ)": -0.21}, "top": {"r²SCAN+rVV10": 1.66, "r²SCAN": 1.92, "rev-vdW-DF2": 1.74, "PBE0-D3(BJ)": 1.78}, "products": {"r²SCAN+rVV10": -1.07, "r²SCAN": -1.08, "rev-vdW-DF2": -1.0, "PBE0-D3(BJ)": -1.03}}, "barrier_eV": {"r²SCAN+rVV10": 1.91, "r²SCAN": 1.94, "rev-vdW-DF2": 1.91, "PBE0-D3(BJ)": 1.99}, "r²SCAN+rVV10": {"zero-point_energies_to_add_eV": {"before the top": 0.07, "top": 0.04, "products": 0.08}, "top's_imaginary_wavenumber_with_the_rest_of_the_film_held_per_cm": 335, "bare_film": {"M's_neighbours_Å": "O 1.62, O 1.63, O 1.63, C 1.84", "X's_neighbours_Å": "H 1.09, H 1.09, H 1.10, Si 1.84", "angles_at_X_from_M_degrees": [111, 111, 111], "distances_Å": {"M–X": 1.84}, "Bader_charges": {"M": 3.16, "X": -0.76}, "gap_at_Γ_eV": {"r²SCAN+rVV10": 6.12, "PBE0-D3(BJ)": 7.88}}, "before the top": {"distances_Å": {"M–X": 1.84, "M–Y": 5.21, "Y–H": 1.3, "X–H": 3.19}, "Bader_charges": {"M": 3.16, "X": -0.74, "Y": -0.39, "H": 0.36}, "Y's_neighbours_Å": "H 1.30", "gap_at_Γ_eV": {"r²SCAN+rVV10": 6.17, "PBE0-D3(BJ)": 7.94}}, "top": {"distances_Å": {"M–X": 2.18, "M–Y": 2.6, "Y–H": 1.8, "X–H": 1.22}, "Bader_charges": {"M": 3.17, "X": -0.55, "Y": -0.67, "H": 0.17}, "gap_at_Γ_eV": {"r²SCAN+rVV10": 5.14, "PBE0-D3(BJ)": 6.79}}, "products": {"distances_Å": {"M–Y": 2.04}, "Bader_charges": {"M": 3.2, "Y": -0.77}, "Y's_neighbours_Å": "Si 2.04", "gap_at_Γ_eV": {"r²SCAN+rVV10": 6.17, "PBE0-D3(BJ)": 7.93}}, "atoms_about_M_at_the_top_Å": "Si(M) 0.00 0.00 0.00; O -0.34 0.73 1.37; O 1.33 0.40 -0.81; O 0.27 -1.56 0.42; H(H) -1.33 0.35 -1.14; C(X) -1.68 -0.82 -1.12; H -2.19 -1.15 -0.22; H -1.09 -1.60 -1.59; Cl(Y) -1.06 2.13 -1.05; H -2.44 -0.45 -1.83; O 0.70 -0.22 -3.26; H -3.40 -2.76 0.32; H -3.90 -2.24 -2.54", "rates": {"25 °C": {"log10_prefactor_per_s": 13.0, "log10_rate_once_there_per_s": -19.3, "log10_rate_at_1_bar_per_s": -23.1, "its_range_over_the_methods": [-27.6, -23.1], "free_energy_of_reaction_eV": -0.98}, "400 °C": {"log10_prefactor_per_s": 12.9, "log10_rate_once_there_per_s": -1.5, "log10_rate_at_1_bar_per_s": -7.1, "its_range_over_the_methods": [-9.1, -7.1], "free_energy_of_reaction_eV": -0.94}, "900 °C": {"log10_prefactor_per_s": 12.8, "log10_rate_once_there_per_s": 4.6, "log10_rate_at_1_bar_per_s": -1.6, "its_range_over_the_methods": [-2.7, -1.6], "free_energy_of_reaction_eV": -0.86}}}}, {"cell": 3, "atoms_M_and_X": [14, 36], "chosen_for": "a low top", "outcome": "The path has one saddle.", "over_the_free_gas_and_the_bare_film_eV": {"before the top": {"r²SCAN+rVV10": -0.22, "r²SCAN": 0.02, "rev-vdW-DF2": -0.15, "PBE0-D3(BJ)": -0.19}, "top": {"r²SCAN+rVV10": 1.37, "r²SCAN": 1.61, "rev-vdW-DF2": 1.4, "PBE0-D3(BJ)": 1.47}, "products": {"r²SCAN+rVV10": -0.97, "r²SCAN": -0.96, "rev-vdW-DF2": -0.84, "PBE0-D3(BJ)": -0.89}}, "barrier_eV": {"r²SCAN+rVV10": 1.59, "r²SCAN": 1.59, "rev-vdW-DF2": 1.54, "PBE0-D3(BJ)": 1.66}, "r²SCAN+rVV10": {"zero-point_energies_to_add_eV": {"before the top": 0.06, "top": 0.07, "products": 0.09}, "top's_imaginary_wavenumber_with_the_rest_of_the_film_held_per_cm": 213, "bare_film": {"M's_neighbours_Å": "O 1.62, O 1.63, O 1.64, C 1.83", "X's_neighbours_Å": "H 1.09, H 1.10, H 1.10, Si 1.83", "angles_at_X_from_M_degrees": [111, 111, 111], "distances_Å": {"M–X": 1.83}, "Bader_charges": {"M": 3.15, "X": -0.69}, "gap_at_Γ_eV": {"r²SCAN+rVV10": 6.12, "PBE0-D3(BJ)": 7.88}}, "before the top": {"distances_Å": {"M–X": 1.84, "M–Y": 3.52, "Y–H": 1.29, "X–H": 3.08}, "Bader_charges": {"M": 3.14, "X": -0.79, "Y": -0.35, "H": 0.34}, "Y's_neighbours_Å": "H 1.29", "gap_at_Γ_eV": {"r²SCAN+rVV10": 6.16, "PBE0-D3(BJ)": 7.92}}, "top": {"distances_Å": {"M–X": 2.19, "M–Y": 2.65, "Y–H": 1.88, "X–H": 1.19}, "Bader_charges": {"M": 3.16, "X": -0.48, "Y": -0.7, "H": 0.1}, "gap_at_Γ_eV": {"r²SCAN+rVV10": 5.05, "PBE0-D3(BJ)": 6.71}}, "products": {"distances_Å": {"M–Y": 2.03}, "Bader_charges": {"M": 3.2, "Y": -0.76}, "Y's_neighbours_Å": "Si 2.03", "gap_at_Γ_eV": {"r²SCAN+rVV10": 6.2, "PBE0-D3(BJ)": 7.99}}, "atoms_about_M_at_the_top_Å": "Si(M) 0.00 0.00 0.00; O -1.18 0.98 0.42; O 1.37 0.58 -0.56; O -0.60 -0.78 -1.33; H(H) 0.35 -0.98 1.45; C(X) -0.10 -1.97 0.97; H -1.15 -2.02 0.70; H 0.55 -2.49 0.27; Cl(Y) 1.03 0.52 2.38; Si 0.16 -1.35 -2.63; Si -1.77 2.41 -0.12; H 0.01 -2.40 1.97; H 2.82 2.39 1.47; H -0.88 2.35 3.66; H 1.60 -0.53 4.97", "rates": {"25 °C": {"log10_prefactor_per_s": 11.8, "log10_rate_once_there_per_s": -15.0, "log10_rate_at_1_bar_per_s": -19.0, "its_range_over_the_methods": [-23.1, -19.0], "free_energy_of_reaction_eV": -0.84}, "400 °C": {"log10_prefactor_per_s": 11.9, "log10_rate_once_there_per_s": 0.0, "log10_rate_at_1_bar_per_s": -5.5, "its_range_over_the_methods": [-7.4, -5.5], "free_energy_of_reaction_eV": -0.77}, "900 °C": {"log10_prefactor_per_s": 11.8, "log10_rate_once_there_per_s": 5.0, "log10_rate_at_1_bar_per_s": -0.9, "its_range_over_the_methods": [-1.9, -0.9], "free_energy_of_reaction_eV": -0.64}}}}], "run_times": ["r²SCAN+rVV10 relaxation of the film alone, in VASP, 3 runs (144 atoms): 359 to 637 s each on 16 vCPUs (AMD EPYC, Intel Xeon).", "a search for the reaction's paths with the learned potential PET-MAD and D3(BJ), 3 runs (146 atoms): 5,856 to 7,057 s each on 8 vCPUs (AMD EPYC).", "r²SCAN+rVV10 search for the saddle and its two sides, in VASP, with the learned potential PET-MAD choosing the steps, 6 runs (146 atoms): 2,498 to 4,773 s each on 16 vCPUs (AMD EPYC).", "r²SCAN+rVV10 relaxation of the products, in VASP, with the learned potential PET-MAD choosing the steps, 12 runs (141 atoms): 192 to 740 s each on 16 vCPUs (AMD EPYC, Intel Xeon).", "single points in r²SCAN+rVV10, then rev-vdW-DF2, then r²SCAN, then PBE0-D3(BJ), in VASP, 23 runs (2 to 146 atoms): 166 to 2,156 s each on 16 vCPUs (AMD EPYC, Intel Xeon).", "r²SCAN+rVV10 vibrations of the reacting atoms, by finite differences, in VASP, 24 runs (141 to 146 atoms): 562 to 2,817 s each on 16 vCPUs (AMD EPYC, Intel Xeon).", "r²SCAN+rVV10 single points with no spin, opposed spins and as a triplet, in VASP, 12 runs (141 to 146 atoms): 455 to 3,964 s each on 16 vCPUs (AMD EPYC, Intel Xeon).", "r²SCAN+rVV10 relaxation of the film once the gas is taken out, in VASP, with the learned potential PET-MAD choosing the steps, 6 runs (144 atoms): 379 to 876 s each on 16 vCPUs (AMD EPYC, Intel Xeon).", "r²SCAN+rVV10 relaxation and vibrations of the free gas, in VASP, 2 runs (2 to 5 atoms): 303 to 632 s each on 16 vCPUs (Intel Xeon)."]}